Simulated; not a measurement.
{"formula": "CaTiO3", "space_group": "Pm-3m", "property": "relaxed structure and ground state", "method": {"name": "PBE", "program": "dft", "in_general": "The crystal is relaxed with density functional theory in a plane-wave PAW code, using PBE, a GGA functional, with spin. DFT starts from a learned potential's guess (PET-MAD or PET-OMat) where that lies near the starting structure, and from the starting structure too where the guess goes far. A few collinear magnetic orders are tried wherever a moment survives, and the relaxation keeps the starting symmetry unless such an order lowers it. All this is at 0 K, for perfectly ordered crystals, without zero-point energy, spin–orbit coupling, a Hubbard U or long-range dispersion forces."}, "structure": {"cell": {"a": 3.882}, "sites": [["Ca", "1a", 0, 0, 0], ["Ti", "1b", 0.5, 0.5, 0.5], ["O", "3c", 0, 0.5, 0.5]], "relaxed_in": "PBE", "starting_structure": "a calculated one from the Materials Project", "before_relaxation": {"space_group": "Pm-3m", "cell": {"a": 3.889}, "sites": [["Ca", "1a", 0, 0, 0], ["Ti", "1b", 0.5, 0.5, 0.5], ["O", "3c", 0, 0.5, 0.5]]}}, "values": {"volume_Å3_per_atom": 11.7, "density_g_per_cm3": 3.86, "formation_energy_eV_per_atom": -3.077, "band_gap_eV": 1.89, "least_direct_gap_eV": 2.35, "magnetic_order": "none"}, "notes_on_the_results": {"notes": ["Relaxed CaTiO₃: space group Pm-3m, 5 atoms in the primitive cell, 11.70 Å³ per atom, 3.86 g/cm³", "Neighbours: Ca has 12 O at 2.75 Å [CaO₁₂ cuboctahedron]. Ti has 6 O at 1.94 Å [TiO₆ octahedron]. O has 2 Ti at 1.94 Å (180° apart) and 4 Ca at 2.75 Å. The shortest Ca–Ti distance is 3.36 Å, Ca–Ca 3.88 Å and Ti–Ti 3.88 Å.", "Formation energy: −3.077 eV per atom, from fcc Ca (space group Fm-3m), hcp Ti (space group P6_3/mmc) and O₂ molecules.", "Magnetism: no moments survive from a start with parallel spins.", "Band gap (PBE): 1.89 eV, indirect, from R to Γ. The least direct gap is 2.35 eV, at Γ."], "on_the_method": {"caveats": ["At room temperature the crystal is orthorhombic, so a measurement may be of that form and not of this one."]}}, "run_times": {"this_calculation": ["PBE single point, 2 runs (5 atoms): 3 s (256 k-points, spin-polarised) and 4 s (686 k-points) on 4 vCPUs (Intel Xeon).", "PBE relaxation (5 atoms, 256 k-points, 5 steps): 4 s on 4 vCPUs (Intel Xeon).", "PBE single point with band energies, 2 runs (5 atoms, 256 k-points): 3 s (bands at 4 k-points) and 4 s (bands at 44 k-points) on 4 vCPUs (Intel Xeon).", "Together these used 72 vCPU-seconds."]}}